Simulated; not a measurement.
{"formula": "Gd2Mo3O12", "space_group": "P-42_1m", "property": "band gap and magnetic moments under pressure", "method": {"name": "r²SCAN, from cells of slightly less and more volume with the shape and atoms relaxed, at 0 K", "program": "dft", "known_error": "In our tests of r²SCAN on nine mostly stiff crystals without moments, the gap's dE/d ln V was on average 1.0 eV from the measured one and its dE/dP 7 meV per GPa, though a soft crystal's error per GPa can be many times that, and those tests say nothing of a magnet's slopes."}, "notes": ["The remaining notes are on the crystal's structure and ground state.", "A real form can lie above another if it is made at high pressure or temperature. DFT can also misrank two forms, as r²SCAN puts rutile above anatase, and hcp Co above bcc.", "In a wide-gap oxide of Ti, V, Nb, Ta, Mo or W, the gap in r²SCAN is typically 0 to 15% below the measured edge of absorption, by our tests.", "r²SCAN can choose the wrong magnetic order, or give one to a crystal that really has none."], "caution": "Some of these results are doubtful; see the notes after them.", "structure": {"cell": {"a": 7.436, "c": 10.67}, "sites": [["Gd", "4e", 0.1874, 0.6874, 0.2616], ["Mo", "2a", 0, 0, 0], ["Mo", "4e", 0.2075, 0.7075, 0.6445], ["O", "4e", 0.1952, 0.6952, 0.4807], ["O", "4e", 0.3725, 0.8725, 0.6899], ["O", "8f", 0.0021, 0.2255, 0.7038], ["O", "8f", 0.0404, 0.8113, 0.0958]], "relaxed_in": "r²SCAN", "starting_structure": "a calculated one from the Materials Project"}, "values": {"gap_slope_with_pressure_meV_per_GPa": 12.2, "gap_slope_with_log_volume_eV": -0.76, "least_direct_gap_slope_with_log_volume_eV": -0.67, "log_moment_slope_with_log_volume": 0.01, "hydrostatic_bulk_modulus_GPa": 62.4}, "ground_state": {"method": "r²SCAN", "program": "dft", "energy_above_hull_meV_per_atom": 10, "band_gap_eV": 4.03, "magnetic_order": "antiferromagnetic", "kind_of_order_is_decided_in_this_method": false}, "notes_on_the_results": {"notes": ["With 2% less and more volume (steps of 0.02 in ln V), and the shape and atoms relaxed, in the same magnetic order, the pressure changes by +1.28 and −1.22 GPa, which is a bulk modulus of 62.4 GPa. Each 1% of volume changes a by 0.32% and c by 0.36%.", "The r²SCAN gap changes by +14 meV when squeezed and by −16 meV when stretched, so dE/d ln V is −0.76 eV and dE/dP is 12.2 meV per GPa.", "The least direct gap changes by +13 meV when squeezed and by −14 meV when stretched, so its dE/d ln V is −0.67 eV and its dE/dP is 10.8 meV per GPa.", "The integral of the spin density's size, which is 0.83 μB per atom, changes by −0.02% when squeezed and by +0.02% when stretched, so d ln m/d ln V is 0.01.", "A slope of under 1 eV in the volume is within the method's error, so even its sign is unsure.", "The remaining notes are on the crystal's structure and ground state.", "The crystal lies 10 meV per atom above another structure of this formula, a measured one (COD 4002087) in space group C2/c.", "The magnetic order is undecided, since the lowest states are too close to rank with confidence."]}, "run_times": {"this_property": ["r²SCAN relaxation in a fixed cell, 6 runs (34 atoms, 64 k-points, spin-polarised): from 3.1 min (3 steps) to 17 min (6 steps) on 16 vCPUs (AMD EPYC), summing to 40 min.", "r²SCAN single point with band energies, 3 runs (34 atoms, 64 k-points, spin-polarised): from 2.2 min (bands at 39 k-points) to 6.5 min (bands at 40 k-points) on 16 vCPUs (AMD EPYC), summing to 11 min.", "Together these used 14 vCPU-hours."]}}